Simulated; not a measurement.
{"formula": "LaFeHf2N4", "space_group": "Cmcm", "property": "band gap", "method": {"name": "HSE06, without phonons or spin–orbit coupling", "program": "dft", "known_error": "In our tests on 44 magnetic insulators of 3d metals, HSE06 missed the measured gap, mostly an edge of absorption, by 0.7 eV on average, and was usually too wide."}, "notes": ["Whether the gap is direct is judged in the zone of the magnetic cell, which is twice as large as the crystal's primitive cell and folds its bands.", "HSE06 can open a false gap in a magnetic chalcogenide, pnictide or intermetallic compound of V, Cr, Fe, Co or Ni that is really a metal, or make a real gap far too wide: in one of our tests three times the measured one.", "The remaining notes are on the crystal's structure and ground state.", "r²SCAN can give a metal moments that are too large, or that the real one lacks, and can choose the wrong order.", "r²SCAN puts the magnetic metals Cr, Fe and Co too low in energy beside many of their compounds, so this crystal's energy above the hull may be too high."], "caution": "The crystal's structure or ground state is in some doubt; see the notes after the results.", "structure": {"cell": {"a": 3.288, "b": 11.053, "c": 11.155}, "sites": [["La", "4c", 0, 0.1021, 0.25], ["Fe", "4c", 0, 0.8403, 0.25], ["Hf", "8f", 0, 0.3659, 0.0526], ["N", "4a", 0, 0, 0], ["N", "4c", 0, 0.4366, 0.25], ["N", "8f", 0, 0.2624, 0.6081]], "relaxed_in": "r²SCAN", "starting_structure": "a calculated one from the Alexandria database"}, "values": {"band_gap_eV": 0.2, "gap_type": "indirect", "least_direct_gap_eV": 0.44}, "ground_state": {"method": "r²SCAN", "program": "dft", "energy_above_hull_meV_per_atom": 85, "band_gap_eV": 0.0, "band_gap_with_spin_orbit_eV": 0.0, "magnetic_order": "antiferromagnetic"}, "notes_on_the_results": {"notes": ["The remaining notes are on the crystal's structure and ground state.", "In its magnetic order, a distortion strains the crystal by up to 0.2% and shifts atoms by up to 0.02 Å, which is averaged out in the structure that is given.", "The ground state's bands, in r²SCAN, touch or overlap only slightly, and that functional can close a real gap."]}, "run_times": {"this_property": ["HSE06 single point with band energies, 3 runs (32 atoms, 40 k-points, spin-polarised): from 93 s (bands at 5 k-points) to 2.7 min (bands at 10 k-points) on 32 vCPUs (AMD EPYC), summing to 6.4 min.", "PBEsol+U single point, 4 runs (32 atoms, 8 k-points, spin-polarised): 18 to 51 s each on 4 vCPUs, summing to 2.1 min.", "PBEsol+U search for the lowest filling of the orbitals (32 atoms, 8 k-points, spin-polarised, light settings): 4.6 min on 4 vCPUs (Intel Xeon).", "Together these used 3.9 vCPU-hours."]}}